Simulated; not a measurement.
{"formula": "RbY2InS4", "space_group": "P-6m2", "property": "effective masses", "method": {"name": "r²SCAN+rVV10 without spin–orbit coupling or phonons, as the bare bands' conductivity masses, averaged over each edge's carriers at 300 K", "program": "The DFT code and BoltzTraP2 26.3.1", "known_error": "In our tests against HSE06 with spin–orbit coupling, r²SCAN's mean masses were 8% off for the electrons of 12 semiconductors and 13% off for the holes of nine, which were mostly too light."}, "notes": ["A carrier's mass is the harmonic mean over directions.", "The distance to the next band is the least at one k-point, among the states within 0.1 eV of the edge.", "Spin–orbit coupling on its heavy atoms can change the masses markedly.", "Values are capped at 50 mₑ. A heavier mass is only rough, and the interpolation's noise can make it far too light.", "The remaining notes are on the crystal's structure and ground state.", "The gap in r²SCAN+rVV10 is typically 20 to 30% too narrow, by our tests."], "caution": "Some of these results are doubtful; see the notes after them.", "structure": {"cell": {"a": 3.997, "c": 15.086}, "sites": [["Rb", "1a", 0, 0, 0], ["Y", "2h", "1/3", "2/3", 0.2541], ["In", "1f", "2/3", "1/3", 0.5], ["S", "2g", 0, 0, 0.3534], ["S", "2i", "2/3", "1/3", 0.1549]], "relaxed_in": "r²SCAN+rVV10", "starting_structure": "a calculated one from the Open Quantum Materials Database"}, "values": {"electron_mass_mₑ": 0.91, "electron_masses_by_direction_mₑ": {"in the ab plane": 0.61, "along c": "over 50"}, "electron_density_of_states_mass_mₑ": 3.3, "effective_density_of_conduction_states_at_300_K_per_cm3": 1.5e+20, "conduction_bottom_at": "M", "distance_to_the_next_conduction_band_eV": 0.09, "hole_mass_mₑ": 1.0, "hole_masses_by_direction_mₑ": {"in the ab plane": 2.0, "along c": 0.53}, "hole_density_of_states_mass_mₑ": 1.6, "effective_density_of_valence_states_at_300_K_per_cm3": 5.3e+19, "valence_top_at": "A", "distance_to_the_next_valence_band_eV": 0.87}, "ground_state": {"method": "r²SCAN+rVV10", "program": "dft", "energy_above_hull_meV_per_atom": 34, "magnetic_order": "none"}, "notes_on_the_results": {"notes": ["Electrons, whose edge lies at M: 0.61 mₑ in the ab plane and 420 along c, with a harmonic mean of 0.91. Their density-of-states mass, with all bands and valleys, is 3.34 mₑ. At the edge's own wavevector, the next band lies 0.18 eV higher. Among the states within 0.1 eV of the edge, that vertical distance falls to about 0.09 eV.", "HSE06 puts the conduction bottom at H, so the electrons' masses may differ from these.", "With spin–orbit coupling the conduction bottom is at H, so the electrons' masses may differ from these."]}, "run_times": {"this_property": ["r²SCAN+rVV10 single point with band energies (8 atoms, 72 k-points, bands at 32 k-points): 27 s on 4 vCPUs (Intel Xeon).", "r²SCAN+rVV10 single point with band energies, 4 runs (8 atoms, 72 k-points): from 9 s (bands at 240 k-points) to 20 s (bands at 320 k-points) on 16 vCPUs (Intel Xeon), summing to 61 s.", "BoltzTraP2, band interpolation and Boltzmann transport (8 atoms, 4 bands, 412 irreducible k-points): 4 s on 4 vCPUs (AMD EPYC).", "Together these used 18 vCPU-minutes."]}}